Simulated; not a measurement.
{"formula": "VTeSe", "space_group": "C2/m", "property": "magnetic ground state among collinear orders", "method": {"name": "r²SCAN+rVV10", "program": "dft", "known_error": "On metals of V to Ni other than oxides and halides in our tests, it told rightly whether a magnet has a net moment or is an antiferromagnet in 82 of 96, made strong magnets' net moments 14% too large on average, and gave moments to 13 of 22 that have no magnetic order. Its competing phases and elements may have used any of our builds. Put on one zero, their energies agreed within 0.13 meV per atom in nine of ten, but about one magnetic run in fifty ended in another state."}, "notes": ["The moments are spins alone, and a site's is that within a sphere whose radius is about 0.4 of its atom's shortest bond.", "The values with spin–orbit coupling rest on a further run, with no atom moved and the spins started along c. All the others leave it out.", "Plain r²SCAN's moments in the antiferromagnetic metals that we tested were about right where the measured ones are large, but 1 to 2 μB too high where those are about 2 μB or less. Plain r²SCAN also gives moments, small or large, to many metals that have no magnetic order.", "Without a U, r²SCAN+rVV10 can turn an insulating sulfide or selenide with moments into a metal, as r²SCAN did GaV₄S₈ in our tests, though most such metals had no gap in HSE06 either."], "caution": "Some of these results are doubtful; see the notes after them.", "values": {"magnetic_order": "antiferromagnetic", "kind_of_order_is_decided_in_this_method": false, "net_moment_μB_per_formula_unit": 0.0, "site_moments_μB": {"V": [1.39, -1.39], "Te": [0.15, -0.15], "Se": [0.1, -0.1]}, "with_spin_orbit": {"sizes_of_spin_moments_μB": {"V": 1.4, "Te": 0.15}}, "without_it_on_the_same_k_points": {"sizes_of_spin_moments_μB": {"V": 1.38, "Te": 0.16}}, "list_of_orders": [{"order": "parallel spins", "energy_meV_per_magnetic_atom": 0}, {"order": "the ground state's order (spins opposed in none of the V–V pairs at 3.51 Å, none at 5.77 Å, all at 7.24 Å and none at 7.28 Å)", "energy_meV_per_magnetic_atom": 0.9}, {"order": "spins opposed in none of the V–V pairs at 3.51 Å, all at 5.77 Å, all at 7.24 Å and none at 7.28 Å", "energy_meV_per_magnetic_atom": 8.0}, {"order": "spins opposed in half of the V–V pairs at 3.51 Å, all at 5.77 Å, none at 7.24 Å and none at 7.28 Å", "energy_meV_per_magnetic_atom": 34}, {"order": "spins opposed in all of the V–V pairs at 3.51 Å, none at 5.77 Å, none at 7.24 Å and none at 7.28 Å", "energy_meV_per_magnetic_atom": 46}]}, "structure": {"cell": {"a": 6.003, "b": 3.641, "c": 13.016, "beta": 90.56}, "sites": [["V", "4i", 0.0012, 0, 0.2216], ["Te", "4i", 0.333, 0, 0.6392], ["Se", "4i", 0.3332, 0, 0.1142]], "relaxed_in": "r²SCAN+rVV10", "starting_structure": "a calculated one from the Open Quantum Materials Database"}, "ground_state": {"method": "r²SCAN+rVV10", "program": "dft", "energy_above_hull_meV_per_atom": 99}, "notes_on_the_results": {"notes": ["By their coarse meshes of k-points, the list's energies can be several meV off.", "The crystal's relaxation began in space group R-3m with 6 atoms in the primitive cell, and didn't keep that symmetry.", "Another structure of this formula, one from Alexandria in space group C2/m too but with its atoms arranged differently, lies 22 meV per atom below the crystal.", "The magnetic order is undecided, since the lowest states are too close to rank with confidence. One of them has a net moment of 1.3 μB per formula unit, and the values are for another. Spins are parallel out to 7.02 Å, and opposed in all of the V–V pairs at 7.25 Å and in none at 7.28 Å. The spins form (001) layers 5.8 to 7.2 Å apart, two up and two down.", "This is the lowest state found from 22 collinear starts. The list's distances and energies, per V, are from rougher runs with fewer k-points, on one structure close to the final one. With the two compared states relaxed and with the full k-points, this state lies 0.7 meV per V below parallel spins. The list leaves out further states, from +48 up.", "The starting structure's symmetry leaves electrons in a partly filled degenerate level, so strains that split it were tried too, and led to this state. Parallel spins weren't found with the same distortion, so the small difference between the two may hold more than a coupling of the spins."]}}